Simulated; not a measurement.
{"formula": "Ba3YbRu2O9", "space_group": "P6_3/mmc", "property": "magnetic moments under pressure", "method": {"name": "r²SCAN, from cells of slightly less and more volume with the shape and atoms relaxed, at 0 K", "program": "dft", "known_error": "In our tests of r²SCAN on three strongly magnetic metals, the net moment's fall with pressure was within 12% of the measured one in two of them, but three times too small in YFe₂, and in 29 crystals whose d ln m/d ln V was 1 or more, another meta-GGA found no magnetic order in half, and typically differed by a factor of two in the rest."}, "notes": ["The values leave out spin–orbit coupling.", "The remaining notes are on the crystal's structure and ground state.", "r²SCAN binds trivalent Yb too weakly, by about 0.6 eV for each Yb atom beyond its usual error, and divalent YbCl₂ by 0.4, in our tests against measurement. It also puts Yb's filled 4f levels too high, which narrows the gap of a compound of divalent Yb or closes it.", "r²SCAN can give a metal moments that are too large, or that the real one lacks, and can choose the wrong order."], "caution": "The crystal's structure or ground state is in some doubt; see the notes after the results.", "values": {"log_moment_slope_with_log_volume": 0.2, "hydrostatic_bulk_modulus_GPa": 125}, "structure": {"cell": {"a": 5.893, "c": 14.365}, "sites": [["Ba", "2b", 0, 0, 0.25], ["Ba", "4f", "1/3", "2/3", 0.0967], ["Yb", "2a", 0, 0, 0], ["Ru", "4f", "1/3", "2/3", 0.6604], ["O", "6h", 0.5116, 0.0232, 0.25], ["O", "12k", 0.1748, 0.3496, 0.5875]], "relaxed_in": "r²SCAN", "starting_structure": "a measured one from the Crystallography Open Database"}, "ground_state": {"method": "r²SCAN", "program": "dft", "energy_above_hull_meV_per_atom": 0, "magnetic_order": "ferrimagnetic", "kind_of_order_is_decided_in_this_method": false}, "notes_on_the_results": {"notes": ["With 2% less and more volume (steps of 0.02 in ln V), and the shape and atoms relaxed, in the same magnetic order, the pressure changes by +2.64 and −2.35 GPa, which is a bulk modulus of 125 GPa. Each 1% of volume changes a by 0.34% and c by 0.32%.", "The integral of the spin density's size, which is 0.39 μB per atom, changes by −0.38% when squeezed and by +0.40% when stretched, so d ln m/d ln V is 0.20. The net moment doesn't change.", "The remaining notes are on the crystal's structure and ground state.", "The magnetic order is undecided, since the lowest states are too close to rank with confidence.", "With an open 4f shell on Yb, the crystal may really have a gap: in our tests r²SCAN left none in NaYbS₂, to which HSE06 gave 2.2 eV.", "The ground state leaves out spin–orbit coupling, which is strong on Ru, and can change or remove the moments, and with them the order and any gap.", "A further run with spin–orbit coupling ended with markedly other moments than the ground state's, which may or may not be the coupling's doing."]}, "run_times": {"this_property": ["r²SCAN relaxation in a fixed cell, 6 runs (30 atoms, 243 k-points, spin-polarised): from 8.6 min (3 steps) to 20 min (8 steps) on 16 vCPUs (AMD EPYC), summing to 78 min.", "r²SCAN relaxation in a fixed cell (30 atoms, 243 k-points, spin-polarised, 7 steps): 23 min on 32 vCPUs (AMD EPYC).", "r²SCAN relaxation in a fixed cell, with its SCF unconverged (30 atoms, 243 k-points, spin-polarised): 7.8 min on 16 vCPUs (AMD EPYC).", "Together these used 35 vCPU-hours."]}}